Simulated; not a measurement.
{"property": "capture of carriers at a defect's level", "host": "rutile SnO₂", "formula": "SnO2", "space_group": "P4_2/mnm", "defect": "a vacancy of Sn", "symbol": "v_Sn", "level": "(0/-1)", "method": "Every value is calculated by DFT, and not measured, in our plane-wave PAW DFT code. Each is under its method's name: the screened hybrid HSE06; DD-r²SCAN, which is r²SCAN with a share of 1/ε∞ = 0.243 of unscreened exact exchange; the middle-range hybrid HISS; or plain r²SCAN, whose gap is too narrow. The cell has 120 sites, on r²SCAN's lattice, with one mean-value k-point and smooth cutoffs centred on 510 eV (HSE06 and HISS) and 540 eV (DD-r²SCAN and r²SCAN). Each charge's start came from a search of many sites, shapes and spins in r²SCAN and HSE06, on an earlier build. HSE06 relaxed those starts. To find two states that a downhill path joins, one charge's structure is then given the other charge and relaxed. Each method relaxed both states at those spins, and followed each along the line through the minima, with closed shells kept unpolarised. Lower electronic states were searched for at both minima's structures, and not at the other points. The points take a looser SCF tolerance than the default, which moved a test's energy by under 0.2 meV. Where the carrier leaves its orbital on the defect, the difference of the two curves is extended as a straight line. Levels have Kumagai and Oba's correction (Phys. Rev. B 89, 195205), and count from that method's own band edges. The ions beyond the cell are added, as a second vibration that a point charge displaces, to the relaxation energies, Huang–Rhys factors, light, barriers and cross-sections. Cross-sections follow Alkauskas, Yan and Van de Walle (Phys. Rev. B 90, 075202), on each method's anharmonic curves. All take HSE06's electron–phonon coupling with the bands within 26 meV of the edge, uncorrected for the cell's charge, and a point charge's Sommerfeld factor at HSE06's harmonic mean mass. That analysis is by our own code. There is no spin–orbit coupling, dispersion term, vibrational entropy or narrowing of the gap by vibrations.", "lab_check": {"result": "This kind missed most of the marks that were set before it was compared with measurements. Only its levels passed. The figures are HSE06's, mostly for Si, Ge and GaN, and no gate oxide or silicon nitride was checked.", "levels": "Passed in HSE06 and DD-r²SCAN, and missed in the other two. 55 of 57 were found, and missed by 0.13 eV on average (10% of the gap), and by up to 0.67. DD-r²SCAN's missed by 0.13, HISS's by 0.18 and r²SCAN's by 0.28. Differences within a host missed by 0.14 eV, which is 90% of their mean size, though those over 0.2 eV had the right sign in 93% of pairs. The only three in oxides (Ga₂O₃ and ZnO) were all about 0.4 eV too shallow (34 to 71% of their depth). HSE06's gaps of GaN and AlN are 8% too narrow, and the other hybrids' 5 to 16% too wide. Oxides' gaps may be further off.", "relaxation_energies": "Missed. 20 were too large by 0.17 eV on average (53% of the measured mean), as an offset and not a factor, and the other hybrids' were larger still. In GaN about 0.07 eV of that comes from how the measured ones are defined. Changes within a host were good to 28%, and those over 0.1 eV had the right sign in 96% of pairs. Ten phonon energies were 37% too low, largely as they leave out the ions beyond the cell.", "light": "Missed. All 16 energies were too low, by 0.45 eV on average (17%; DD-r²SCAN's missed by 12% and HISS's by 11%) and by up to 1.3 in ZnO, though changes over 0.2 eV within a host all had the right sign. Ten widths in GaN were within 11% on average, but their order was unreliable.", "cross_sections": "Missed badly. 30 of 44 got a value. The 16 that release under three times their relaxation energy were off by a median factor of 10, and by up to 10⁵. The other 14 were off by a median factor of about 6,000, and by up to 10¹⁰ or more, nearly all too low, as were all 7 at attractive centres.", "barriers": "Missed. The cross-sections' own had a value for only 11, which missed by 0.02 eV on average, or as much as their size. Of the 16 classical barriers on the curves, 8 were under 0.1 eV, and the rest were 0.12 to 2.3 eV. So a high barrier or a small cross-section here doesn't show that the real capture is slow."}, "known_error": "A random sample, of 69 levels of 25 defects, was repeated in HSE06 in a cell about twice as large, at one k-point. In gaps over 2 eV the levels moved by 0.3% of the gap on average, the relaxation energies by 1.5% of their mean and the barriers by 5% of theirs. In narrower gaps those were 1.3%, 7% and 27%, the last mostly in a few cases. Cross-sections typically moved under twofold, but at worst by over 10⁵ (in Ge). By the later, fuller set of those repeats, about one in nine distances between the minima, and one in seven Huang–Rhys factors, moved by 10% or more. Searching 26 crossings in all coordinates changed their barriers by about 20% of their mean, and lowered 5 by over 0.1 eV. In a small cell, VASP's HSE06 repeated 172 sums of the two relaxation energies to 0.3% of their mean in the wider gaps, and to 0.5% in the narrower. In one more it ended in another electronic state, and was 55% higher. A barrier that rests on an extended curve is rough. Searching 61 defects again, with three times the random moves, found a lower state at 7 of their 183 stable charges (4%).", "definitions": "Q is the mass-weighted distance along the straight line from the higher charge's minimum (x = 0) to the lower's (x = 1). A charge's relaxation energy is its energy at the other's structure above its own minimum. Its phonon energy is from the cell's curvature along Q about that minimum, and its Huang–Rhys factor counts the phonons in its relaxation. A barrier on the curves is the least classical energy at which the two states meet, with the carrier at its band's edge. Tunnelling or a crossing off the line can make a real activation energy far lower, and a repulsive centre's field adds to it. Marcus's is (released − λ)²/4λ, for the mean relaxation energy λ, where the two are within twofold. A capture is inverted if it releases more than the final charge's relaxation energy. Light's energies are vertical ones, between the level and that band's edge. They're given where they lie in the gap and both charges keep the carrier on the defect, and don't show that it glows. A width is at half height, for a Gaussian. It takes one vibration along the line for all those in the cell, and so is narrower than they would give wherever soft and stiff ones both take part. A cross-section is for direct capture by many phonons alone, into one final structure, and is the coefficient over √(3kT/m), with the density-of-states mass. It leaves out capture through excited or hydrogen-like states, other vibrations, Auger capture and light, so a real one can be far larger. The carrier is taken to be in its band, though many oxides trap holes by themselves. A host's atom between the sites, with an empty site beside it, has sometimes just swung aside by about 1 Å, with its bonds whole. A small v is a vacancy.", "notes_with_values_in_HSE06_unless_they_name_another_method": ["Some of these results are doubtful; see the notes after them."], "band_gap_eV": {"HSE06": 2.86, "DD-r²SCAN": 3.99, "HISS": 4.05, "r²SCAN": 1.78}, "level_above_valence_band_eV": {"HSE06": 1.42, "DD-r²SCAN": 1.71, "HISS": 1.84, "r²SCAN": 0.5}, "distance_between_the_minima_u½Å": {"HSE06": 6.36, "DD-r²SCAN": 6.32, "HISS": 6.4, "r²SCAN": 6.24}, "longest_move_of_an_atom_Å": {"HSE06": 1.0, "DD-r²SCAN": 1.01, "HISS": 1.01, "r²SCAN": 0.99}, "part_of_each_relaxation_energy_from_ions_beyond_the_cell_eV": 0.28, "states": [{"charge": 0, "net_spin_μB": 0, "structure_in_HSE06": "One O lies between the sites, with 2 O at 1.43 Å. A 3-fold site of O is empty, 1.67 Å from the O. A 6-fold site of Sn is empty, 1.20 Å from the O. The two empty sites are 2.06 Å apart.", "relaxation_is_a_rough_one_from_an_extended_curve_in": "HSE06", "relaxation_energy_eV": {"HSE06": 1.74, "DD-r²SCAN": 1.8, "HISS": 2.17, "r²SCAN": 0.79}, "phonon_energy_meV": {"HSE06": 74, "DD-r²SCAN": 76, "HISS": 85, "r²SCAN": 60}, "Huang_Rhys_factor": {"HSE06": 23.0, "DD-r²SCAN": 24.0, "HISS": 26.0, "r²SCAN": 12.0}}, {"charge": -1, "net_spin_μB": 1, "structure_in_HSE06": "One O lies between the sites, with 1 O at 1.29 Å and 1 Sn at 2.39 Å. A 3-fold site of O is empty, 1.33 Å from the O. A 6-fold site of Sn is empty, 1.74 Å from the O. The two empty sites are 2.06 Å apart.", "relaxation_is_a_rough_one_from_an_extended_curve_in": "HSE06, DD-r²SCAN, HISS and r²SCAN", "relaxation_energy_eV": {"HSE06": 3.75, "DD-r²SCAN": 4.49, "HISS": 4.95, "r²SCAN": 3.09}, "phonon_energy_meV": {"HSE06": 36, "DD-r²SCAN": 36, "HISS": 37, "r²SCAN": 34}, "Huang_Rhys_factor": {"HSE06": 100.0, "DD-r²SCAN": 120.0, "HISS": 130.0, "r²SCAN": 85.0}}], "electron_capture": {"reaction": "v_Sn(0) + e⁻ → v_Sn(-1)", "centre": "neutral", "energy_released_eV": {"HSE06": 1.44, "DD-r²SCAN": 2.28, "HISS": 2.21, "r²SCAN": 1.27}, "barrier_rests_on_an_extended_curve_in": "r²SCAN", "no_cross_section": "No usable electron–phonon coupling was obtained."}, "hole_capture": {"reaction": "v_Sn(-1) + h⁺ → v_Sn(0)", "centre": "attractive", "energy_released_eV": {"HSE06": 1.42, "DD-r²SCAN": 1.71, "HISS": 1.84, "r²SCAN": 0.5}, "barrier_rests_on_an_extended_curve_in": "HSE06", "barrier_on_the_curves_eV": {"HSE06": 0.07, "DD-r²SCAN": 0.01, "HISS": 0.07, "r²SCAN": 0.07}, "no_cross_section": "No usable electron–phonon coupling was obtained."}, "agreement_between_methods": {"the_level_lies": {"in the gap's lower half": "HSE06, DD-r²SCAN, HISS and r²SCAN"}, "the_lower_barrier_on_the_curves_is": {"the hole's": "HSE06, DD-r²SCAN, HISS and r²SCAN"}, "the_electron's_capture_is": {"not inverted": "HSE06, DD-r²SCAN, HISS and r²SCAN"}, "the_hole's_capture_is": {"not inverted": "HSE06, DD-r²SCAN, HISS and r²SCAN"}, "range_of_λ_among_the_hybrids_as_percent_of_its_mean": 26}, "atoms_in_HSE06": {"orbital_that_takes_the_carrier": "By Löwdin's projections at x = 0.44 and one k-point, which can make like atoms differ, it has 40% on O1 (mostly p), 29% on O2 (mostly p) and 17% on O3 (mostly p), and 1% on the half of the atoms that is furthest from the defect.", "bonds_and_near_distances_that_change_most_Å_from_0_to_-1": ["O2–O1 1.431 → 2.848", "Sn1–O1 3.430 → 2.385", "O2–O3 2.399 → 3.306", "O2–Sn5 2.449 → 1.946", "O6–O2 3.970 → 4.457", "O3–O4 2.856 → 3.220", "Sn6–O3 2.451 → 2.254", "Sn3–O2 2.114 → 1.924", "Sn4–O3 2.114 → 2.262"], "columns": "atom | place at x = 0, in Å from the defect's middle | move to x = 1, in Å | moments at x = 0 and 1, in μB | Bader charges likewise", "nearest_atoms": ["O1 | -0.30 0.61 0.00 | -0.34 -0.56 0.76 | 0.00 0.57 | -0.07 -0.25", "O2 | -0.10 1.37 -1.20 | -0.07 -0.01 -0.53 | 0.00 0.01 | -0.66 -1.28", "O3 | -0.10 1.37 1.20 | -0.20 -0.36 0.36 | 0.00 0.34 | -0.66 -0.47", "O4 | 2.43 1.92 0.00 | -0.06 0.03 0.01 | 0.00 0.00 | -1.22 -1.23", "O5 | 1.76 -0.64 -1.68 | 0.00 0.00 -0.03 | 0.00 0.00 | -1.25 -1.28", "O6 | 1.76 -0.64 1.68 | 0.07 0.05 0.06 | 0.00 0.01 | -1.25 -1.26", "Sn1 | -1.58 -2.05 1.74 | 0.08 0.10 -0.01 | 0.00 0.01 | 2.56 2.58", "Sn2 | -1.58 -2.05 -1.74 | 0.01 0.02 -0.01 | 0.00 0.00 | 2.56 2.56", "O7 | -2.31 -2.77 0.00 | 0.04 0.05 0.00 | 0.00 0.00 | -1.28 -1.29", "O8 | -2.58 1.98 0.00 | 0.07 -0.05 -0.01 | 0.00 0.00 | -1.31 -1.31", "Sn3 | -1.57 2.84 -1.56 | 0.09 -0.07 -0.07 | 0.00 0.00 | 2.61 2.62", "Sn4 | -1.57 2.84 1.56 | -0.03 0.01 -0.01 | 0.00 0.01 | 2.61 2.60", "Sn5 | 0.98 0.33 -3.14 | -0.10 0.10 0.06 | 0.00 0.00 | 2.59 2.63", "Sn6 | 0.98 0.33 3.14 | 0.04 -0.04 0.10 | 0.00 0.01 | 2.59 2.60"]}, "curves_in_HSE06": {"columns": "x | Q in u½Å | the cell's energy in eV above its own minimum, of v_Sn(0) | of v_Sn(-1). Brackets mark a point that the curve leaves out, as one charge's electrons are changing their state there or before it, and a dash one that wasn't obtained.", "points": ["-0.25 | -1.58 | 2.682 | (4.763)", "-0.20 | -1.27 | 1.458 | (3.542)", "-0.14 | -0.92 | 0.621 | (2.707)", "-0.11 | -0.73 | 0.351 | (2.439)", "0.00 | 0.00 | 0.000 | (2.092)", "0.11 | 0.71 | 0.158 | (2.250)", "0.22 | 1.41 | 0.451 | 2.344", "0.33 | 2.12 | 0.736 | 1.768", "0.44 | 2.83 | 0.970 | 1.297", "0.56 | 3.53 | 1.146 | 0.902", "0.67 | 4.24 | 1.255 | 0.548", "0.78 | 4.95 | 1.309 | 0.259", "0.89 | 5.65 | 1.349 | 0.069", "1.00 | 6.36 | – | 0.000", "1.16 | 7.38 | – | 0.173", "1.29 | 8.23 | – | 0.641", "1.42 | 9.01 | – | 1.448", "1.53 | 9.75 | – | 2.660"]}, "host_crystal": {"primitive_cell_Å": ["0.0000 0.0000 3.2007", "4.7596 0.0000 0.0000", "0.0000 4.7596 0.0000"], "supercell_matrix": [[-2, 2, -1], [2, -1, -2], [-2, -2, 1]], "nearest_image_Å": 12.4, "means_over_directions_in_r²SCAN": {"optical_permittivity": 4.12, "static_permittivity": 11.2, "mean_longitudinal_optical_phonon_meV": 79}, "masses_of_one_band_and_valley_in_HSE06": {"electron": {"density_of_states": 0.23, "harmonic_mean": 0.23}, "hole": {"density_of_states": 1.4, "harmonic_mean": 1.4}}}, "notes_on_the_results": {"notes_with_values_in_HSE06_unless_they_name_another_method": ["This v_Sn(0) lies 0.50 eV above the lowest that was found at that charge, and so is metastable. The level between the two charges' lowest states is at 1.92 eV from the valence band's edge.", "The search for starts, in HSE06 or r²SCAN, met a state a little under its own lowest v_Sn(0), at this charge or another, in which the host had rearranged further or another defect had formed. That state wasn't taken as a start.", "At the other charge's structure v_Sn(0) has a lower electronic state than the one whose values are given: by 1.15 eV in DD-r²SCAN (net spin 2 μB), 1.29 eV in HISS (net spin 0 μB) and 0.52 eV in r²SCAN (net spin 2 μB).", "In HSE06, DD-r²SCAN and HISS an atom moves by over 0.6 Å, so one straight vibration describes the change only roughly.", "In r²SCAN a curve has a hump between the minima, so the straight line is a poor path, and its barriers, phonon energies and cross-sections may be far off."]}, "run_times": ["HSE06 relaxation and search for lower electronic states in our DFT code, 4 runs (119 atoms): 16 to 23 s each on one H100.", "HSE06 in our DFT code: both charges' relaxations, the points of both curves, and the searches for lower electronic states (119 atoms): 203 s on one H100.", "HSE06 relaxation of the perfect supercell, and band edges in the primitive cell, in our DFT code (120 atoms): 16 s on one H200.", "DD-r²SCAN in our DFT code: both charges' relaxations, the points of both curves, and the searches for lower electronic states (119 atoms): 342 s on one H100.", "DD-r²SCAN relaxation of the perfect supercell, and band edges in the primitive cell, in our DFT code (120 atoms): 12 s on one H200.", "HISS in our DFT code: both charges' relaxations, the points of both curves, and the searches for lower electronic states (119 atoms): 259 s on one H100.", "HISS relaxation of the perfect supercell, and band edges in the primitive cell, in our DFT code (120 atoms): 22 s on one H200.", "r²SCAN in our DFT code: both charges' relaxations, the points of both curves, and the searches for lower electronic states (119 atoms): 826 s on 32 vCPUs (AMD EPYC 9755).", "r²SCAN relaxation of the perfect supercell, and band edges in the primitive cell, in our DFT code (120 atoms): 14 s on 32 vCPUs (Intel Xeon)."]}